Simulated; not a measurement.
{"formula": "Gd2RuB6", "space_group": "Pbam", "property": "surface energy and work function", "of": {"face": "(0 1 0)", "terminations": ["B, with GdB at 0.18 Å beneath it as cut", "B, with B at 0.74 Å beneath it as cut"]}, "method": {"name": "r²SCAN on a slab", "program": "dft", "known_error": "In our r²SCAN tests on four faces of Fe and Ni, work functions were 0.25 to 1.0 eV too low, and Fe's mean surface energy matched measurement; other magnets' are untested."}, "notes": ["The slab was started in the crystal's magnetic order, and no other was tried at the face.", "The surface stress is rough: in our test on one face of a metal, it went from 0.8 to 1.9 N/m with the mesh and the thickness.", "The moments are sizes, for each element's outermost atoms, however deep those lie. Each is within a sphere whose radius is about 0.4 of its atom's shortest bond, so a change in that bond at the face changes the value by that alone.", "The cut breaks 41.1 Gd–B (2.66 to 2.80 Å), 11.7 Gd–Gd (3.10 to 3.81 Å), 8.8 B–B (1.79 to 1.87 Å) and 5.9 Gd–Ru (3.09 Å) bonds per nm², for the two new faces together.", "The slab's two sides differ, so its energy and stress are their means, and any pair of numbers is in the order of the terminations.", "The slab is bare and stoichiometric. A learned potential (PET-OMat, with Tb for Gd) chose its cut and starting positions, from which r²SCAN relaxed it, with its middle held. A reconstruction may have been missed, and no other thickness was tried.", "The remaining notes are on the crystal's structure and ground state.", "r²SCAN can choose the wrong magnetic order in a metal."], "caution": "The crystal's structure or ground state is in some doubt; see the notes after the results.", "structure": {"cell": {"a": 9.217, "b": 11.56, "c": 3.696}, "sites": [["Gd", "4g", 0.0556, 0.1265, 0], ["Gd", "4g", 0.1755, 0.4133, 0], ["Ru", "4g", 0.1383, 0.6786, 0], ["B", "4h", 0.014, 0.287, 0.5], ["B", "4h", 0.0543, 0.5681, 0.5], ["B", "4h", 0.1152, 0.9681, 0.5], ["B", "4h", 0.1334, 0.8135, 0.5], ["B", "4h", 0.21, 0.232, 0.5], ["B", "4h", 0.2464, 0.5801, 0.5]], "relaxed_in": "r²SCAN", "starting_structure": "a calculated one from the Open Quantum Materials Database", "slab": {"atoms": 36, "thickness_A": 11.6, "surface_cell": {"a": 3.7, "b": 9.22, "gamma": 90.0}}}, "values": {"mean_surface_energy_J_per_m2": 2.61, "work_function_eV": [3.38, 4.57], "mean_tensile_surface_stress_averaged_over_directions_N_per_m": 1.8, "outer_atoms_move_out_from_slab_middle_A": [{"B": -0.1}, {"B": -0.37}], "moment_within_spheres_of_topmost_atoms_μB": [{"Gd": 6.99}, {"Gd": 7.09}], "their_moment_within_spheres_in_the_crystal_μB": [{"Gd": 6.98}, {"Gd": 6.98}]}, "ground_state": {"method": "r²SCAN", "program": "dft", "energy_above_hull_meV_per_atom": 0, "magnetic_order": "ferromagnetic", "kind_of_order_is_decided_in_this_method": false}, "notes_on_the_results": {"notes": ["Relaxing forms new B–B bonds of 1.58 Å in place of severed ones.", "The remaining notes are on the crystal's structure and ground state.", "The magnetic order is undecided, since the lowest states are too close to rank with confidence."]}, "run_times": {"this_property": ["The learned potential PET-OMat, first guess at the structure, which DFT may not use (36 atoms): 9 s on 4 vCPUs (AMD EPYC).", "The learned potential PET-OMat, screening and relaxations of candidate slabs, 4 runs: from 46 s (at most 96 atoms, 1 face) to 7.7 min (at most 180 atoms, 13 faces) on 16 vCPUs (AMD EPYC), summing to 12 min.", "r²SCAN relaxation in a fixed cell, 3 runs (spin-polarised, cell with vacuum): from 3.3 min (36 atoms, 40 k-points, 7 steps) to 20 min (72 atoms, 40 k-points, 7 steps) on 16 vCPUs (Intel Xeon), summing to 39 min.", "r²SCAN single point, 6 runs (spin-polarised): from 3.6 min (36 atoms, 600 k-points) to 19 min (72 atoms, 75 k-points, cell with vacuum) on 16 vCPUs (Intel Xeon), summing to 55 min.", "Together these used 28 vCPU-hours.", "These runs were for 3 cuts of its faces together."]}}